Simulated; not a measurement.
{"material": "amorphous Ta₄₀Hf₂₈Al₁₆Zr₁₆ oxide", "nominal_atomic_percent": {"Al": 5.13, "Hf": 8.97, "O": 67.95, "Ta": 12.82, "Zr": 5.13}, "how_its_cells_were_made": "The learned potential PET-MAD-S 1.6 cooled 6 melts of about 100 atoms (starting temperature 4500 K) at 98 to 99 K/ps, with its pressure corrected to DFT's, to 45% of their starting temperature, and then to 300 K in a few ps. VASP, in r²SCAN+rVV10 without spin, then relaxed each glass's atoms and volume at 0 K. Springs kept the hot anions from pairing. So fast a quench leaves more disorder than a real glass has, and the composition may really crystallise or unmix.", "cell": "Number 2 of 6. One cell's values scatter about the glass's.", "atoms_in_the_cell": {"Al": 5, "Hf": 9, "O": 68, "Ta": 13, "Zr": 5}, "structure": {"method": "A learned potential's quench, last relaxed in r²SCAN+rVV10 by our DFT code.", "cubic_cell_side_angstrom": 10.855, "positions_angstrom": {"Al": [[4.67, 8.91, 9.38], [9.2, 10.29, 1.03], [7.19, 7.0, 10.64], [2.08, 8.97, 9.97], [5.73, 2.72, 6.81]], "Hf": [[8.79, 1.24, 6.38], [0.22, 3.69, 1.4], [7.46, 0.42, 3.04], [4.47, 7.65, 1.83], [6.13, 6.19, 7.85], [7.44, 9.42, 8.88], [1.89, 6.28, 0.63], [9.21, 1.6, 9.81], [8.28, 7.35, 2.43]], "O": [[3.6, 0.88, 0.92], [0.9, 6.97, 8.11], [8.35, 10.21, 7.31], [1.31, 5.22, 2.36], [10.52, 5.49, 5.44], [2.53, 5.49, 9.75], [3.13, 9.2, 8.55], [6.88, 1.6, 9.7], [2.23, 10.77, 2.79], [4.57, 9.43, 2.62], [8.3, 10.58, 4.83], [5.24, 3.51, 5.33], [1.57, 10.64, 10.09], [5.55, 0.5, 4.2], [10.31, 7.73, 2.34], [5.07, 3.08, 0.02], [0.19, 10.19, 4.16], [1.45, 3.45, 4.71], [6.06, 3.89, 8.06], [0.51, 1.93, 2.55], [9.92, 8.19, 6.46], [2.18, 6.42, 6.12], [8.67, 1.01, 1.59], [8.68, 3.31, 6.53], [3.58, 8.26, 10.77], [6.75, 1.32, 6.61], [8.63, 3.49, 9.4], [3.74, 10.04, 6.01], [8.45, 7.68, 4.37], [8.77, 10.47, 10.17], [2.11, 1.28, 5.68], [1.23, 9.77, 6.94], [6.41, 7.42, 1.31], [4.29, 1.62, 6.63], [2.17, 3.06, 0.97], [5.75, 10.06, 10.37], [0.69, 4.28, 7.82], [8.12, 9.39, 2.11], [3.79, 5.66, 1.3], [6.25, 9.05, 5.35], [0.08, 10.13, 1.41], [8.68, 6.35, 0.66], [3.08, 3.93, 6.97], [10.21, 1.68, 5.08], [3.57, 2.21, 3.4], [6.01, 7.77, 9.4], [2.27, 7.87, 2.07], [0.84, 7.8, 10.51], [7.37, 7.84, 7.33], [4.83, 6.89, 3.64], [0.17, 5.22, 0.04], [7.52, 3.56, 0.86], [4.2, 6.3, 7.85], [8.51, 7.97, 9.79], [7.37, 5.57, 3.38], [7.67, 2.3, 3.78], [10.8, 2.11, 0.03], [6.31, 5.81, 5.9], [1.09, 7.78, 4.47], [5.61, 9.89, 7.9], [3.96, 0.97, 9.13], [9.87, 1.35, 8.05], [3.49, 4.77, 4.25], [5.66, 3.98, 2.78], [5.84, 0.89, 1.73], [9.15, 5.84, 8.15], [6.7, 5.52, 9.8], [9.6, 4.14, 2.66]], "Ta": [[3.27, 2.97, 5.32], [4.23, 0.39, 2.78], [5.49, 5.3, 4.31], [0.81, 8.87, 2.84], [5.16, 1.01, 10.52], [0.87, 8.02, 6.44], [6.83, 3.62, 9.89], [9.93, 4.61, 6.98], [0.83, 1.11, 4.22], [8.15, 8.78, 5.8], [7.77, 3.79, 2.67], [2.42, 5.49, 7.89], [5.52, 10.58, 6.09]], "Zr": [[10.06, 6.66, 9.8], [3.95, 3.68, 1.67], [1.49, 0.89, 0.87], [2.79, 0.14, 7.48], [1.45, 5.46, 4.39]]}}, "density": {"method": "The volume that VASP's r²SCAN+rVV10 gave after the learned potential's quench.", "known_error": "It was 4% from the measured density (root mean square) in 45 oxide glasses and dense films.", "g_per_cm3": 7.32}, "thermal_conductivity": {"method": "Calculated by the harmonic theory of Allen and Feldman, in r²SCAN+rVV10 without spin, by our plane-wave PAW DFT code. That relaxed the cell's atoms again at its volume, to 0.003 eV/Å, and found its force constants by perturbation theory, at 500 eV and Γ. They were interpolated to 4×4×4 wavevectors, with the long-ranged forces of the Born charges. A mode's diffusivity sums its couplings to the others by the heat flux, and we gave that sum's delta function a Gaussian's standard deviation of 1.2 meV, which is four spacings of the lower half of the modes. The modes have Bose–Einstein statistics, and the structure is frozen at every temperature. Anharmonicity, the long free paths of sound waves, any electrons' heat and a film's interfaces are left out.", "known_error": "It usually reads low, and it failed its check on films. For about 55 bulk oxide glasses at room temperature, it gave a median 0.8 of the measured value, and 0.65 to 1.1 for eight in ten. About a quarter of those were measured as diffusivities, which we multiplied by our own heat capacities. For 19 oxide and nitride films the median was 0.8 too, but that range was 0.5 to 1.6, and it predicted the changes between one laboratory's films no better than assuming none. In–Zn and In–Ga–Zn oxides read 0.45 to 0.75, and no oxide of Hf or Zr could be checked. Other temperatures are nearly unchecked, and the cold values can be much lower still, as Si₃N₄'s was at 100 K.", "at_300_k_w_per_m_k": 0.77, "along_x_y_and_z_at_300_k_w_per_m_k": [0.761, 0.763, 0.786], "by_temperature_w_per_m_k": {"100 K": 0.372, "150 K": 0.517, "200 K": 0.627, "250 K": 0.709, "300 K": 0.77, "400 K": 0.849, "500 K": 0.895, "600 K": 0.924}}, "dielectric_response": {"method": "Perturbation theory in r²SCAN+rVV10 by our DFT code, on a shifted 2×2×2 mesh, with the ions' part from the harmonic modes at Γ. One soft mode can dominate that part in a cell.", "known_error": "These weren't themselves checked against measurements. In 356 oxide cells both constants were a median 2% above those of a method in VASP, whose static constant erred by about 25% against measured oxides. That one was 1.6 to 1.8 times too high for five of nine films with much La or Zr, and only 0.4 to 0.6 of the four highest measured constants, those of Nb₂O₅, SrTa₂O₆, LaLuO₃ and a bismuth borate.", "electronic_dielectric_constant": 4.21, "static_dielectric_constant": 19.2, "mean_born_charges_e": {"Al": 2.95, "Hf": 5.3, "O": -2.42, "Ta": 5.83, "Zr": 5.33}}, "run_times": ["r²SCAN+rVV10 relaxation, perturbation theory with a field and Allen–Feldman sums in our DFT code (100 atoms): 702 s on 16 vCPUs (AMD EPYC)."]}